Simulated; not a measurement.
{"formula": "GdMgCu", "space_group": "P-62m", "property": "magnetic ground state among collinear orders", "method": {"name": "r²SCAN", "program": "dft", "known_error": "On compounds whose moments are Gd's in our tests, it told rightly whether a magnet has a net moment or is an antiferromagnet in 74 of 88, and gave a net moment to 14 of the 68 antiferromagnets. Its competing phases and elements may have used any of our builds. Put on one zero, their energies agreed within 0.13 meV per atom in nine of ten, but about one magnetic run in fifty ended in another state."}, "notes": ["The moments are spins alone, and a site's is that within a sphere whose radius is about 0.4 of its atom's shortest bond.", "A label such as Cu2 counts that element's sites, in the structure's order.", "The polarisation is averaged over about 0.1 eV.", "r²SCAN can choose the wrong magnetic order in a metal."], "caution": "Some of these results are doubtful; see the notes after them.", "values": {"magnetic_order": "ferromagnetic", "kind_of_order_is_decided_in_this_method": true, "net_moment_μB_per_formula_unit": 8.01, "magnetisation_T": 1.43, "site_moments_μB": {"Gd": 7.28, "Mg": 0.03, "Cu2": 0.08}, "spin_polarisation_at_fermi_level_percent": 7, "list_of_orders": [{"order": "parallel spins", "energy_meV_per_magnetic_atom": 0}, {"order": "spins opposed in 1/3 of the Gd–Gd pairs at 3.88 Å and all at 4.11 Å", "energy_meV_per_magnetic_atom": 13.2}, {"order": "spins opposed in none of the Gd–Gd pairs at 3.88 Å and half at 4.11 Å", "energy_meV_per_magnetic_atom": 23}, {"order": "spins opposed in 2/3 of the Gd–Gd pairs at 3.88 Å and none at 4.11 Å", "energy_meV_per_magnetic_atom": 27}]}, "measured": ["Measured: saturation moment per atom 2.433 μB (powder, 3 K, vibrating-sample magnetometry at 80 kOe)."], "structure": {"cell": {"a": 7.402, "c": 4.114}, "sites": [["Gd", "3f", 0.4101, 0, 0], ["Mg", "3g", 0.7579, 0, 0.5], ["Cu", "1a", 0, 0, 0], ["Cu", "2d", "1/3", "2/3", 0.5]], "relaxed_in": "r²SCAN", "starting_structure": "a calculated one from the Open Quantum Materials Database"}, "ground_state": {"method": "r²SCAN", "program": "dft", "energy_above_hull_meV_per_atom": 4}, "notes_on_the_results": {"notes": ["By their coarse meshes of k-points, the list's energies can be several meV off.", "This is the lowest state found from nine collinear starts. The list's distances and energies, per Gd, are from rougher runs with fewer k-points, on the structure relaxed from parallel spins. With the two compared states relaxed and with the full k-points, the best other state lies 7.2 meV per Gd higher. The list leaves out further states, from +31 up."]}}